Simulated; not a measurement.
{"formula": "Tl2SeCl6", "space_group": "Fm-3m", "property": "relaxed structure and formation energy", "method": {"name": "r²SCAN+rVV10", "program": "our DFT code"}, "notes": ["The values with spin–orbit coupling rest on a further run, with no atom moved. All the others leave it out. In our tests on six compounds, our DFT code and VASP differed by 0.01 eV per atom on average in the coupling's effect on the formation energy.", "The hull is built from a list of measured and predicted phases of these elements, in the same method. Most of those were relaxed by a learned potential and then loosely by DFT, which in a few left the potential's cell as it was.", "Without spin–orbit coupling, which lowers free atoms of Tl, Pb, Bi and Po, the cohesive energy is too high.", "The formation energy is relative to hcp Tl, trigonal Se and Cl₂ molecules.", "Our list of phases has no other structure of this formula, so none was compared.", "Without spin–orbit coupling, the gap in r²SCAN+rVV10 of a halide of Tl or Pb is typically about 10% too narrow."], "structure": {"cell": {"a": 9.779}, "sites": [["Tl", "8c", 0.25, 0.25, 0.25], ["Se", "4a", 0, 0, 0], ["Cl", "24e", 0.2462, 0, 0]], "relaxed_in": "r²SCAN+rVV10", "before_relaxation": {"source": "a calculated one, made by putting other elements into a structure from the Materials Project or the Crystallography Open Database and relaxing it with the learned potential PET-OMat", "space_group": "I4/m", "cell": {"a": 7.204, "c": 10.375}, "sites": [["Tl", "4d", 0, 0.5, 0.25], ["Se", "2a", 0, 0, 0], ["Cl", "4e", 0, 0, 0.2345], ["Cl", "8h", 0.2005, 0.2716, 0]]}}, "values": {"formation_energy_eV_per_atom": -0.886, "energy_above_hull_meV_per_atom": 0, "cohesive_energy_eV_per_atom": 2.58, "band_gap_eV": 2.47, "gap_is_direct": false, "least_direct_gap_eV": 2.7, "density_g_per_cm3": 4.97, "volume_Å3_per_atom": 25.98, "magnetic_order": "none", "formation_energy_with_spin_orbit_eV_per_atom": -0.842, "band_gap_with_spin_orbit_eV": 2.45, "least_direct_gap_with_spin_orbit_eV": 2.68, "dimensions_of_bonding": 3, "is_polar": false, "nearest_neighbours_Å": {"Se–Cl": 2.41, "Tl–Cl": 3.46}, "neighbours": {"Tl": "12 Cl at 3.46 Å [TlCl₁₂ cuboctahedron]", "Se": "6 Cl at 2.41 Å [SeCl₆ octahedron]", "Cl": "1 Se at 2.41 Å and 4 Tl at 3.46 Å"}, "lowest_mixture_of_other_formulas": [{"formula": "Tl2Cl3", "space_group": "Pnma", "share_of_atoms": 0.556, "formation_energy_eV_per_atom": -1.147, "structure_is_from": "the Materials Project"}, {"formula": "SeCl4", "space_group": "C2/c", "share_of_atoms": 0.389, "formation_energy_eV_per_atom": -0.523, "structure_is_from": "the Materials Project"}, {"formula": "Se3Cl2", "space_group": "P2_1/c", "share_of_atoms": 0.056, "formation_energy_eV_per_atom": -0.272, "structure_is_by_analogy": true}], "energy_above_that_mixture_meV_per_atom": -31}, "notes_on_the_results": {"notes": ["DFT reaches this structure both by itself and after a learned potential has taken the relaxation's first steps. No distortion of lower symmetry was looked for, except any that an order of spins or orbitals brings, so the crystal may be unstable against one.", "The crystal's relaxation began in space group I4/m with 9 atoms in the primitive cell, and ended within 0.03 Å of the higher symmetry of space group Fm-3m.", "Through its 12 Cl, Tl shares faces with 6 Tl and 4 Se, and corners with 12 Tl. Through its 6 Cl, Se shares faces with 8 Tl.", "The relaxed crystal is itself among the listed phases, one built by analogy with a form of Tl₂TeCl₆.", "No moments survive from a start with parallel spins.", "The band gap is indirect, from a point near k = (0.8, 0.09, 0.02) to L. The least direct gap lies at L. Here k is in the reciprocal axes of the conventional cell."], "on_the_method": {"known_error": "On compounds with a large volume per atom in our tests, it missed measured formation enthalpies by 0.06 eV per atom and volumes by 1.7% on average. Its competing phases and elements may have used any of our builds. Put on one zero, their energies agreed within 0.13 meV per atom in nine of ten, but about one magnetic run in fifty ended in another state."}}, "run_times": {"relaxation_and_ground_state": ["The learned potential PET-MAD, first guess at the structure, which DFT may not use (9 atoms): 24 s on 4 vCPUs (Intel Xeon).", "Our DFT code, r²SCAN+rVV10 single point, 3 runs (9 atoms): from 6 s (3×3×3 k-mesh) to 16 s (4×4×4 k-mesh, spin-polarised) on 4 vCPUs (Intel Xeon), summing to 38 s.", "Our DFT code, r²SCAN+rVV10 relaxation, 3 runs (9 atoms): from 9 s (3×3×3 k-mesh, 2 steps) to 20 s (4×4×4 k-mesh, 6 steps) on 4 vCPUs (Intel Xeon), summing to 43 s.", "Our DFT code, r²SCAN+rVV10 relaxation (9 atoms, 192 k-points, 2 steps): 7 s on 16 vCPUs (Intel Xeon).", "Our DFT code, r²SCAN+rVV10 single point with band energies, 3 runs (9 atoms, 4×4×4 k-mesh): from 8 s (bands at 30 k-points) to 16 s (bands at 43 k-points) on 4 vCPUs (Intel Xeon), summing to 35 s.", "Our DFT code, r²SCAN+rVV10+SOC single point with band energies (9 atoms, 3×3×3 k-mesh, bands at 12 k-points): 5 s on 16 vCPUs (AMD EPYC).", "Together these used 13 vCPU-minutes."]}}